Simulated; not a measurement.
{"formula": "K2TeI6", "space_group": "P2_1/c", "property": "point defect", "of": {"defect": "Sr on K's site"}, "method": {"name": "r²SCAN+rVV10 supercell at one k-point, searched from several starting structures in PBEsol, corrected for its size, and set against HSE06's band edges", "program": "VASP 6.6.1, with our DFT code for the band edges and the permittivity, and pydefect 0.10.1 for the correction"}, "notes": ["Charges from +1 to −1 were calculated, in a supercell of 54 atoms whose images lie 11.4 Å apart. There, at one mean-value k-point, away from Γ, VASP relaxed eleven defect structures with PBEsol, and then, with r²SCAN+rVV10, the best at each charge that the defect held. A relaxation stops, often at its first step in the second functional, once it is predicted to gain under 4 meV more in the first or 8 meV in the second, and that gain is counted. One that runs out of steps may have up to 50 meV left. The size correction (after Kumagai and Oba) uses a static permittivity of 8.2 to 8.8 by axis.", "Only the nearest neighbours are listed, so longer bonds may be left out.", "The remaining notes are on the crystal's structure and ground state.", "The gap of a halide in r²SCAN+rVV10 is typically 25 to 35% too narrow, by our tests.", "With spin–orbit coupling a gap in r²SCAN+rVV10 is usually too narrow, so it needn't be nearer the real one than the gap without."], "caution": "Some of these results are doubtful; see the notes after them.", "values": {"host_band_gap_eV": 2.17, "stable_charges": [1, 0], "further_charges_may_be_stable": true, "transition_levels": [{"charges": "+1/0", "above_valence_band_eV": 1.39, "below_conduction_band_eV": 0.78, "kind": "electron localised at the defect"}], "formation_energy_with_fermi_level_at_valence_band_top_eV": {"+1": -0.71, "0": 0.67, "-1": 2.97}, "formation_energy_with_fermi_level_in_mid_gap_eV": 0.37, "growth_for_these_energies": {"chemical_potentials_from_elements_at_0_K_eV": {"Sr": -5.42, "K": -3.15}, "in_equilibrium_with": ["elemental Te", "solid KI from the Materials Project", "solid KSr₂I₅ from the Materials Project"]}, "unpaired_electrons": {"+1": 0, "0": 1}, "capture_of_a_carrier": {"charge_before": 0, "captures": "hole", "zero_phonon_line_eV": 1.39, "relaxation_energy_eV": 0.66, "mean_phonon_energy_meV": 9, "huang_rhys_factor": 70.3, "classical_barrier_to_nonradiative_capture_eV": 0.2, "emission_peak_if_radiative_eV": 0.72, "emission_width_at_300_K_eV": 0.44}}, "structure": {"cell": {"a": 7.889, "b": 8.269, "c": 13.759, "beta": 124.45}, "sites": [["K", "4e", 0.2818, 0.0854, 0.7532], ["Te", "2a", 0, 0, 0], ["I", "4e", 0.1636, 0.0047, 0.2533], ["I", "4e", 0.2307, 0.6976, 0.0382], ["I", "4e", 0.3529, 0.1968, 0.0466]], "relaxed_in": "r²SCAN+rVV10", "starting_structure": "a calculated one from the Materials Project"}, "ground_state": {"method": "r²SCAN+rVV10", "program": "our DFT code", "energy_above_hull_meV_per_atom": 0, "magnetic_order": "none"}, "notes_on_the_results": {"notes": ["Aligned by the mean electrostatic potential, HSE06's valence-band top lies 0.21 eV below r²SCAN+rVV10's, and its conduction-band bottom 0.15 eV above r²SCAN+rVV10's, whose gap is 1.81 eV with the supercell's settings. These values leave out spin–orbit coupling, which narrows the ground state's gap by 0.24 eV. Unless it is said below, a deep level stays put while those edges move, so its depth changes by that edge's shift.", "At the level (+1/0) the electron is localised in an antibonding orbital around one Te (one with 6 I neighbours). Its energy is taken from the orbital that it fills, in the distorted cell with that orbital empty, since r²SCAN would spread it out, and moves with the conduction-band bottom from r²SCAN to HSE06. It isn't known whether the defect can turn negative, since no starting structure put a second electron into the first one's distortion.", "At a charge of +1, it has 8 I at 3.39 to 3.76 Å, where K had 8 I at 3.52 to 3.86 Å. At a charge of 0 the defect has the localised electron. 40% of its orbital is on one Te, with 46% in all on two I nearby. The Te's 6 bonds to I, of 2.92 to 3.00 Å, change by between −0.03 and +0.36 Å. Of the atoms that hold it, two I close from 5.91 to 5.27 Å.", "At a charge of −1 it or the atoms near it can rearrange, but the best such structure that was found misses being stable by 0.13 eV where it comes nearest: it has 8 I at 3.17 to 3.99 Å, where K had 8 I at 3.52 to 3.86 Å, and lies 0.4 Å off the site, and 2 I atoms have moved 0.8 Å towards the defect's site.", "By these energies the crystal can't form from I₂ at 1000 K and 1 bar (−1.06 eV for I), so the growth that needs the least of that gas is taken, whether or not it is the best.", "At a charge of 0 the defect can capture a hole from the valence-band top, which frees 1.39 eV. The atoms then move, by 8.7 amu^½ Å in mass-weighted distance, and give 0.66 eV to phonons, so the emission peaks at 0.72 eV. Of that relaxation, 0.12 eV is the correction for the cell's size, mostly for the ions' polarisation beyond it. The motion and its forces are only those within the cell. By the forces that set off that motion, the phonons' mean energy is 9 meV, and so the Huang–Rhys factor is 70. That makes the band 0.19 eV wide at half its height in the cold, and 0.44 eV at 300 K. The two states' parabolas cross 0.20 eV up, which is the classical barrier to capture without light. Any error in HSE06's gap passes into these energies. Stiff modes rule the phonons' mean energy, so the Huang–Rhys factor is a lower bound. In our tests in GaN, this method's emission peaks were 0.15 to 0.9 eV too low.", "At a charge of −1 at least one starting structure didn't settle, or rearranged the whole cell, and is left out. At a charge of −1 the extra electrons spread widely from each of the search's usual starting structures that settled in PBEsol, whose conduction band lies too low. So four distorted starting structures were relaxed again at a k-point where that band lies 0.20 eV higher. The lowest structure that kept those electrons localised was relaxed in r²SCAN+rVV10 at the usual k-point, and kept them there too.", "By this method an electron also traps itself in the perfect crystal, by 0.26 eV, so no more than the rest of its depth binds it to the defect.", "With the Fermi level less than 0.71 eV above the valence-band top its energy is below zero, so it would form until it had pushed the Fermi level back.", "The remaining notes are on the crystal's structure and ground state.", "Only estimates put some other structures of this formula higher, so one may still be lower. They rest partly on a stored DFT result in our DFT code's r²SCAN, shifted by a fit to the scale of our DFT code's r²SCAN+rVV10, and partly on a structure that a learned potential relaxed, and DFT didn't.", "The ground state's band edges weren't searched for again with spin–orbit coupling, so its gap with that may be too wide."], "on_the_method": {"known_error": "Twenty donors' levels were 0.15 eV from measured ones on average, but the seven deeper than 0.1 eV were 0.4 off and the worst 1.4; formation energies were 0.5 eV off for Schottky and Frenkel pairs, nearly all in halides, and a like calculation of neutral oxygen vacancies was 0.8 eV off."}}, "run_times": {"this_property": ["Our DFT code, r²SCAN single point (18 atoms, 18 k-points): 20 s on 4 vCPUs (AMD EPYC).", "Our DFT code, r²SCAN single point (18 atoms, 60 k-points): 16 s on 16 vCPUs (AMD EPYC).", "Our DFT code, r²SCAN single point with band energies, 6 runs (18 atoms): from 9 s (36 k-points, bands at 4 k-points) to 25 s (18 k-points, bands at 56 k-points) on 16 vCPUs (AMD EPYC), summing to 86 s.", "Our DFT code, HSE06 single point with band energies (18 atoms, 18 k-points, bands at 4 k-points): 3.4 min on 32 vCPUs (AMD EPYC).", "Our DFT code, r²SCAN DFPT Γ-point phonons, permittivity and Born charges with their ground state (18 atoms, 24 k-points, further k-points of its own for the field's response): 3.5 min on 16 vCPUs (Intel Xeon).", "pydefect, finite-size charge corrections, 19 runs: 2 to 4 s each on 4 vCPUs, summing to 53 s.", "Its runs, timed or not, include those on the perfect crystal, and any on an element, but not those behind its hull of competing phases."]}}